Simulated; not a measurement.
{"formula": "Ba2LaRuO6", "space_group": "R-3", "property": "band gap", "method": {"name": "HSE06, without phonons or spin–orbit coupling", "program": "dft", "known_error": "In our one test on a magnet of a 4d or 5d metal HSE06's gap was about 2 eV wider than the measured one, and in 44 magnetic insulators of 3d metals it missed by 0.7 eV on average."}, "notes": ["Whether the gap is direct is judged in the zone of the magnetic cell, which is twice as large as the crystal's primitive cell and folds its bands.", "The remaining notes are on the crystal's structure and ground state.", "A measured crystal that otherwise matches it is reported with a distortion to a lower symmetry, which the calculated one lacks.", "r²SCAN can choose the wrong magnetic order, or give one to a crystal that really has none."], "caution": "The crystal's structure or ground state is in some doubt; see the notes after the results.", "structure": {"cell": {"a": 6.085, "c": 14.678}, "sites": [["Ba", "6c", 0, 0, 0.2519], ["La", "3a", 0, 0, 0], ["Ru", "3b", 0, 0, 0.5], ["O", "18f", 0.0334, 0.4721, 0.2434]], "relaxed_in": "r²SCAN", "starting_structure": "a calculated one from the Materials Project"}, "values": {"band_gap_eV": 2.43, "gap_type": "indirect", "least_direct_gap_eV": 2.57}, "ground_state": {"method": "r²SCAN", "program": "dft", "energy_above_hull_meV_per_atom": 0, "band_gap_eV": 1.16, "magnetic_order": "antiferromagnetic"}, "notes_on_the_results": {"notes": ["The remaining notes are on the crystal's structure and ground state.", "The ground state leaves out spin–orbit coupling, which is strong on Ru, and can change or remove the moments, and with them the order and any gap."]}, "run_times": {"this_property": ["HSE06 single point with band energies (20 atoms, 24 k-points, bands at 4 k-points, spin-polarised): 50 s on 16 vCPUs (AMD EPYC)."]}}